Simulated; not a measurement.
{"formula": "SiC", "space_group": "P6_3mc", "property": "piezoelectric response", "method": {"name": "r²SCAN, from the Berry phases and stresses of strained cells, the Born charges and the vibrations at Γ, at 0 K", "program": "dft", "known_error": "In our tests of r²SCAN on three crystals like wurtzite, d₃₃ was 2 to 20% from the measured one, and a soft crystal's coefficients, or those whose electrons' and atoms' parts largely cancel, can be much further off."}, "notes": ["The coefficients are the independent ones of one domain, in Voigt's notation, with x along a and y in the plane of a and b. e is for a held strain, and d for a free crystal.", "The remaining notes are on the crystal's structure and ground state.", "The gap in r²SCAN is typically 20 to 30% too narrow, by our tests."], "caution": "Some of these results are doubtful; see the notes after them.", "structure": {"cell": {"a": 3.079, "c": 15.106}, "sites": [["Si", "2a", 0, 0, 0], ["Si", "2b", "1/3", "2/3", 0.1668], ["Si", "2b", "1/3", "2/3", 0.8333], ["C", "2a", 0, 0, 0.3746], ["C", "2b", "1/3", "2/3", 0.0418], ["C", "2b", "1/3", "2/3", 0.7083]], "relaxed_in": "r²SCAN", "starting_structure": "a measured one from the Crystallography Open Database"}, "values": {"largest_longitudinal_e_C_per_m2": 0.05, "largest_longitudinal_d_pC_per_N": 0.1, "largest_shear_d_pC_per_N": 0.1, "size_of_hydrostatic_d_pC_per_N": 0.0, "largest_longitudinal_g_mV_m_per_N": 0.9, "largest_thickness_coupling_k2_percent": 0.0, "largest_shear_thickness_coupling_k2_percent": 0.0, "largest_clamped_film_e31f_C_per_m2": 0.01, "largest_harvesting_figure_GPa": 0.0, "e_C_per_m2": {"e15": -0.02, "e31": 0.01, "e33": -0.05}, "d_pC_per_N": {"d15": -0.1, "d31": 0.0, "d33": -0.1}, "elastic_constants_GPa": {"C11": 524, "C12": 110, "C13": 51.9, "C33": 576, "C44": 175}}, "measured": ["Measured: C11 502 GPa (6H, single crystal).", "Measured: C11 500 GPa (6H, single crystal, 298 K, mixed polytype specimen, predominantly 6H).", "Measured: C11 500 GPa (6H, 300 K, ultrasonic resonance).", "Measured: C12 111 GPa (6-layer polytype, single crystal, 300 K).", "Measured: C12 92 GPa (6H, 300 K, ultrasonic resonance).", "Measured: C13 52 GPa (6H).", "Measured: C13 50 GPa (6H, single crystal).", "Measured: C33 564 GPa (6H, 70 to 300 K).", "Measured: C33 549 GPa (6H, single crystal).", "Measured: C44 169 GPa (6H, single crystal).", "Measured: C44 168 GPa (6H, 70 to 300 K).", "Measured: C44 163 GPa (6H).", "Measured: piezoelectric coefficient e15 0.08 C/m² (6H, 300 K).", "Measured: piezoelectric coefficient e33 0.2 C/m² (6H, 300 K)."], "ground_state": {"method": "r²SCAN", "program": "dft", "energy_above_hull_meV_per_atom": 0, "magnetic_order": "none"}, "notes_on_the_results": {"notes": ["The longitudinal e is largest in size along c, at −0.05 C/m². Of that, +0.95 comes from the electrons with the atoms held, and −1.00 from the atoms' shifts, which follow the vibration at 790 cm⁻¹ (70% C and 30% Si, by kinetic energy).", "A plate's most nearly longitudinal thickness vibration has a coupling k² of under 0.1%, however the plate is cut. A shear thickness vibration's k² is under 0.1% in any cut.", "In a film that its substrate holds in the plane, the transverse coefficient e₃₁,f, which is the charge on its faces for a stretch in the plane, is up to 0.01 C/m² in size, with the film's normal along any direction 48° from c. The harvesting figure e₃₁,f²/ε is under 0.1 GPa.", "In size, the largest longitudinal d is 0.1 pC/N, along c. The largest voltage coefficient g of a plate with electrodes on its faces, which is d over the free crystal's permittivity, both along its normal, is 0.9 mV m/N, along c. The largest shear coefficient of any cut is 0.1 pC/N in size, with the field along any direction normal to c, and the shear in a plane that contains the field. The hydrostatic coefficient, which is the polarisation that an equal pressure on all sides gives, is 0.0 pC/N in size. For a field along the polar axis, in whichever sense gives the larger result, the least of the three principal strain coefficients is 0.0 pC/N. That is no further from zero than its error of 0.8 pC/N, so its sign isn't settled.", "No total e here reaches 0.1 C/m², and two programs' values can differ by 0.02 C/m², so e and the figures that follow from it are rough.", "The remaining notes are on the crystal's structure and ground state.", "One structure of this formula that might lie lower, SiC (a second form in space group R3m, with 98 atoms in its primitive cell), went uncalculated, so the energy above the hull may be too low."]}, "run_times": {"this_property": ["r²SCAN DFPT Γ-point phonons, permittivity and Born charges with their ground state (12 atoms, 128 k-points, 128-point k-mesh for the field's response in a reduced basis): 68 s on 16 vCPUs (Intel Xeon).", "r²SCAN single point with Berry-phase polarisation, 5 runs (12 atoms, 128 k-points): 5 to 11 s each on 4 vCPUs (AMD EPYC), summing to 36 s.", "Together these used 21 vCPU-minutes."]}}